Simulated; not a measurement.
{"fragment": "CCCC(C)O", "formula": "C5O", "face": "θ-CuAl₂(101)", "about": "Part of a network of reactions for the thermal atomic layer deposition of CuAl2 on itself. The slab was cut from the crystal at rev-vdW-DF2's lattice (a = 6.044, c = 4.870 Å), and is 6.3 Å thick, with its lowest 42% of atoms held and Al and Cu outermost. In rev-vdW-DF2 its surface energy is 20% above that of the lowest face that was tried, (001), at chemical potentials midway between those of the film's equilibria with its two neighbouring solids. In rev-vdW-DF2's tests of this slab with Cl, CO and an adatom, a finer k-mesh than the energies' moved an energy of adsorption by up to 0.03 eV (2.5%), a wider cell (where the site was the same) by 0.01 eV (1.1%), and more held layers by 0.11 eV (10.4%), where the percentages are of those energies' mean size. By rev-vdW-DF2's static energies this ending would take up more Al even at the film's Al-poor limit, so a lone fragment here binds to a face that would probably be partly covered. The film is taken to be this form of the crystal, though it may grow in another, or be amorphous.", "method": "Plane-wave PAW DFT. rev-vdW-DF2 made the structures and vibrations, from starts that learned potentials proposed, and r²SCAN+rVV10, optB88-vdW and RPBE are single points on those structures. optB88-vdW is close kin to rev-vdW-DF2, so their agreement shows little, and RPBE has no dispersion, so it binds large fragments too weakly. A star marks what is adsorbed. Each fragment is alone in its cell on a clean face, where a film that grows is crowded and rough. Energies are electronic, with no zero-point energy unless they say so. The slab is Al48Cu24, with its lowest 30 atoms held, in a cell of 1.41 nm² by 20 Å, with a dipole correction. Its k-mesh is 2×2 shifted for structures and 3×3 shifted for energies, which are extrapolated from a Gaussian smearing of 0.2 eV. Each energy had a search for lower electronic states. rev-vdW-DF2's also tested for a magnet, and the other methods have spin only where it found one. Free molecules and solids were relaxed in rev-vdW-DF2 too, in cells and meshes of their own, and each method has one cutoff for them and the slab. Atoms count as bonded within 1.22 times the sum of their covalent radii plus 0.1 Å, and hollows of different stacking aren't told apart. Wavenumbers are with the slab held still, so by the reduced mass the stretch of a bond to one of its atoms is too low, by up to about half where that atom is much the lighter.", "search": "The learned potential PET-MAD relaxed 112 starts, which were made by docking it at random sites. It then tried 96 changes to the lowest. Another learned potential relaxed 144 more starts. DFT relaxed 5 of the proposed structures.", "known_errors": ["Against 9 binding energies of H, O and small molecules on Ru, Rh and Ir, derived from measurements, the mean absolute error was 0.33 eV (29% of the mean size) in rev-vdW-DF2, 0.49 (43%) in r²SCAN+rVV10, 0.33 (29%) in optB88-vdW and 0.29 (25%) in RPBE. In rev-vdW-DF2, all of them were too strong. RPBE's error is mostly that of NH₃ and two alkanes, which it binds too weakly or not at all. In rev-vdW-DF2, 7 differences between them of over 0.2 eV (0.61 on average) were 25% off, and 100% had the right sign. So rev-vdW-DF2 missed our pass mark (0.2 eV and 25%, with differences under 50% off and 85% right in sign). Trends between faces are barely tested. No measured case had a halogen, a precursor or a large ligand, or was on Mo or a compound.", "No measured case had B, Si, P, a bare cluster or a C–C scission, and the error in an energy of formation grows with each atom.", "A random 75 early fragments were searched again, about three times as hard and from another seed. In rev-vdW-DF2 that found a state over 0.1 eV lower (3% of a mean formation energy) in 6 of them, by at most 0.8 eV. The larger ones among them had had about 50 to 65 starts on PET-MAD, where later ones have 112."], "first_starts_that_became_something_else_on_PET-MAD": {"CCCCC* + O*": 13, "cyclo[C(CC)C(O)C]*": 9, "CCCCCO*": 3, "cyclo[C(O)CCCC]*": 1, "others": 2}, "formation_energy_eV": {"reaction": "5 CH4(g) + H2O(g) → CCCC(C)O* + 11 H2(g)", "rev-vdW-DF2": 9.0, "r²SCAN+rVV10": 9.83, "optB88-vdW": 8.77, "RPBE": 10.81, "range": "2.04 eV, 21% of their mean size (1.06 eV without RPBE)", "signs": "agree"}, "in_rev-vdW-DF2": {"bonded": "C to 2 Al and 1 Cu; C to 1 Al (×2); C to 1 Al and 1 Cu; C to 3 Al; O to 1 Al", "bonds_to_the_slab_Å": {"C1–Al(s)": [1.97, 2.32], "C1–Cu(s)": [2.19], "C2–Al(s)": [2.13], "C3–Cu(s)": [2.06], "C3–Al(s)": [2.21], "C4–Al(s)": [2.55], "C5–Al(s)": [1.97, 2.02, 2.08], "O6–Al(s)": [1.79]}, "own_bonds_Å": {"C1–C2": 1.28, "C2–C3": 1.39, "C3–C4": 1.44, "C4–C5": 1.43, "C4–O6": 1.34}, "bader_charge_e": -4.25, "bader_charges_e": {"C1": -0.84, "C2": -0.47, "C3": -0.42, "C4": 0.6, "C5": -1.81, "O6": -1.32}, "work_function_eV": {"clean": 4.6, "with_it": 4.75}, "d_band_centre_of_the_bonded_atoms_when_clean_eV": -3.3, "largest_move_of_a_slab_atom_Å": 0.59, "poses_and_their_eV_above_it_on_the_structures_mesh": [["C to 2 Al and 1 Cu; C to 1 Al (×2); C to 1 Al and 1 Cu; C to 3 Al; O to 1 Al", 0.0], ["C to 2 Al and 1 Cu; C to 1 Al and 1 Cu; C to 1 Al; C to 3 Al; O to 1 Al and 1 Cu", 0.26], ["C to 2 Al and 1 Cu; C to 1 Al (×2); C to 2 Al; C to 4 Al; O to 1 Al", 0.31]], "structure_Å": "C1 0.00 0.00 0.85; C2 -0.03 1.24 1.16; C3 -0.02 2.61 0.90; C4 -1.30 3.26 0.84; C5 -1.48 4.46 0.10; O6 -2.36 2.58 1.32; Al(s) 0.34 1.43 -0.94; Cu(s) -1.80 -0.17 -0.39; Al(s) 0.05 -1.82 0.09; Cu(s) 1.43 3.66 -0.12; Al(s) -3.32 2.01 -0.08; Al(s) -0.89 3.93 -1.82; Al(s) -3.08 5.56 -0.28; Al(s) -0.12 5.94 -0.02"}, "run_times": ["a search for a fragment's poses with the learned potential PET-MAD (78 atoms): 1,164 s on 16 vCPUs (Intel Xeon).", "relaxations with a learned potential, and not DFT (78 atoms): 29 s on one shared H100.", "rev-vdW-DF2 relaxation of a slab, 6 runs (72 to 78 atoms): 53 to 199 s each on 16 vCPUs (AMD EPYC, Intel Xeon).", "rev-vdW-DF2 single point on a slab, with a search for lower electronic states, 3 runs (72 to 78 atoms): 13 to 301 s each on 16 vCPUs (AMD EPYC, Intel Xeon).", "r²SCAN+rVV10 single point on a slab, with a search for lower electronic states, 2 runs (72 to 78 atoms): 148 to 314 s each on 16 vCPUs (Intel Xeon).", "optB88-vdW single point on a slab, with a search for lower electronic states, 2 runs (72 to 78 atoms): 34 to 36 s each on 16 vCPUs (AMD EPYC).", "RPBE single point on a slab, with a search for lower electronic states, 2 runs (72 to 78 atoms): 38 to 50 s each on 16 vCPUs (Intel Xeon).", "rev-vdW-DF2 force constants of an adsorbate by finite differences in the DFT code (78 atoms): 329 s on 16 vCPUs (AMD EPYC)."]}